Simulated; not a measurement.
{"formula": "SrF4", "space_group": "C2/m", "property": "Seebeck coefficient against doping and temperature", "of": {"carriers": "holes"}, "method": {"name": "Boltzmann equation at a constant relaxation time, on r²SCAN's bands with spin–orbit coupling", "program": "The DFT code and BoltzTraP2 26.3.1", "known_error": "In our only tests with gaps over 1 eV in r²SCAN, on three oxides and TiCoSb, whose gaps reach 2.2 eV, it fell short of all 14 measured coefficients, typically by a third."}, "notes": ["BoltzTraP2 interpolated the bands from 579 k-points that symmetry leaves distinct, and misses further points near the edges by about 1 meV.", "Each mass is that of one parabolic band with as many holes and the same conductivity or Seebeck coefficient.", "While one sign of carrier conducts, the coefficient depends on how the relaxation time changes with energy, and not on its length. The second set of values has scattering in proportion to the density of states, which in doped crystals missed measurements by more, nearly always falling short, and sometimes had the wrong sign.", "Doping only moves the Fermi level in the static crystal's bands, which is crude at 10²¹ per cm³. Phonon drag and polarons are left out, and whether the crystal can be so doped or so heated isn't calculated.", "The remaining notes are on the crystal's structure and ground state.", "The gap of a halide in r²SCAN is typically 25 to 35% too narrow, by our tests."], "caution": "Some of these results are doubtful; see the notes after them.", "values": {"net_doping_per_cm3": [1e+18, 1e+19, 1e+20, 1e+21], "seebeck_coefficient_microvolt_per_K": {"300 K": [789, 591, 394, 205], "600 K": [855, 656, 458, 260], "900 K": [891, 693, 494, 296]}, "seebeck_coefficient_with_scattering_by_density_of_states_microvolt_per_K": {"300 K": [682, 484, 290, 126], "600 K": [798, 600, 402, 210], "900 K": [851, 653, 455, 258]}, "seebeck_coefficient_by_axis_microvolt_per_K": {"best conducting": {"300 K": [788, 590, 393, 204], "600 K": [852, 653, 455, 257], "900 K": [886, 687, 489, 290]}, "second": {"300 K": [797, 599, 402, 217], "600 K": [881, 683, 484, 288], "900 K": [926, 728, 529, 332]}, "third": {"300 K": [813, 615, 417, 222], "600 K": [902, 704, 506, 310], "900 K": [961, 763, 565, 369]}}, "conductivity_over_relaxation_time_1e18_per_ohm_m_s": {"300 K": [0.014, 0.14, 1.4, 13], "600 K": [0.0089, 0.089, 0.89, 8.4], "900 K": [0.0061, 0.061, 0.6, 5.8]}, "conductivity_over_relaxation_time_by_axis_1e18_per_ohm_m_s": {"best conducting": {"300 K": [0.04, 0.4, 4.0, 37], "600 K": [0.024, 0.24, 2.4, 23], "900 K": [0.016, 0.16, 1.6, 16]}, "second": {"300 K": [0.0022, 0.022, 0.22, 2.0], "600 K": [0.0016, 0.016, 0.16, 1.5], "900 K": [0.0012, 0.012, 0.12, 1.2]}, "third": {"300 K": [0.00087, 0.0087, 0.087, 0.85], "600 K": [0.00068, 0.0068, 0.068, 0.67], "900 K": [0.00062, 0.0062, 0.062, 0.61]}}, "fermi_level_below_the_valence_band_top_eV": {"300 K": [-0.17, -0.11, -0.05, 0.02], "600 K": [-0.41, -0.29, -0.17, -0.05], "900 K": [-0.67, -0.49, -0.31, -0.13]}, "conductivity_mass_in_electron_masses": {"300 K": [1.9, 2.0, 2.0, 2.1], "600 K": [3.2, 3.2, 3.2, 3.3], "900 K": [4.7, 4.7, 4.7, 4.9]}, "seebeck_mass_in_electron_masses": {"300 K": [9.9, 9.9, 9.9, 10], "600 K": [8.2, 8.2, 8.2, 7.9], "900 K": [7.2, 7.2, 7.2, 7.1]}, "highest_power_factor_over_relaxation_time_1e10_W_per_m_K2_s": {"300 K": 55, "600 K": 57, "900 K": 51}, "doping_at_that_power_factor_per_cm3": {"300 K": 1e+21, "600 K": 1e+21, "900 K": 1e+21}, "seebeck_coefficient_at_that_power_factor_microvolt_per_K": {"300 K": 205, "600 K": 260, "900 K": 296}, "gap_of_these_bands_eV": 2.46}, "structure": {"cell": {"a": 7.038, "b": 4.04, "c": 5.412, "beta": 116.79}, "sites": [["Sr", "2a", 0, 0, 0], ["F", "4i", 0.2731, 0, 0.8331], ["F", "4i", 0.4336, 0, 0.5798]], "relaxed_in": "r²SCAN", "starting_structure": "a calculated one from the Open Quantum Materials Database"}, "ground_state": {"method": "r²SCAN", "program": "dft", "energy_above_hull_meV_per_atom": 78, "magnetic_order": "none"}, "notes_on_the_results": {"notes": ["The bands have a gap of 2.46 eV, against a gap of 2.47 eV without spin–orbit coupling.", "Within 0.3 eV of their top, the valence bands have maxima at the zone-boundary point k = (0, 0, 0.5) (one valley), at the zone-boundary point k = (1, 0, 0) (one valley, 0.18 eV lower), at the zone-boundary point k = (0, 0, 0.5) (one valley, 0.21 eV lower) and at a point near k = (0, 0.5, 0) (2 valleys, 0.22 eV lower). Here k is in the reciprocal axes of the conventional cell. Valleys with a barrier of under 15 meV between them count as one.", "The values without an axis are for grains of all orientations side by side. In so low a symmetry the axes are the conductivity's principal ones, which are found anew at each doping and temperature. It can conduct under 5% as well along the third as it does at best, so the coefficient there is of little use.", "The highest power factor is sought among the dopings of 10¹⁷ to 10²¹ per cm³ that give the coefficient the carriers' own sign, and leave the Fermi level within 0.5 eV of the gap. At 300, 600 and 900 K it is still rising at one of those limits.", "The remaining notes are on the crystal's structure and ground state.", "The crystal's relaxation began in space group P-1 with 10 atoms in the primitive cell, and ended within 0.03 Å of the higher symmetry of space group C2/m."]}, "run_times": {"this_property": ["r²SCAN+SOC single point with band energies, 3 runs (5 atoms, 144 k-points): from 7 s (bands at 160 k-points) to 17 s (bands at 299 k-points) on 16 vCPUs (Intel Xeon), summing to 32 s.", "BoltzTraP2, band interpolation and Boltzmann transport (5 atoms, 7 bands, 579 irreducible k-points): 18 s on 4 vCPUs (AMD EPYC).", "BoltzTraP2, band interpolation and search for valleys (5 atoms, 7 bands, 579 irreducible k-points): 13 s on 4 vCPUs (AMD EPYC).", "Together these used 11 vCPU-minutes."]}}